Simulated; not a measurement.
{"formula": "Rb2Na2P2Se6", "space_group": "C2/m", "property": "refractive index and optical absorption", "method": {"name": "r²SCAN+rVV10 by independent particles, moved to HSE06's gap, without excitons, local fields, phonons or spin–orbit coupling", "program": "dft", "known_error": "In our tests on 54 crystals with direct gaps over 1.2 eV, it missed the refractive index measured below the gap by 3% on average, while Abbe numbers were about a quarter too high, and absorption near the edge was often only half the measured."}, "notes": ["Local fields, which are strong in a molecule or a molecular ion, would lower the index most along its bonds, and can halve the birefringence.", "The onsets share the error of HSE06's gap. In our tests on 150 semiconductors to which it gave 1 to 4 eV, HSE06 missed the measured gap by 0.3 eV on average, and was up to about 1 eV too narrow in ionic ones.", "Coordinates of k are in the reciprocal axes of the conventional cell.", "The remaining notes are on the crystal's structure and ground state.", "The gap in r²SCAN+rVV10 is typically 20 to 30% too narrow, by our tests."], "values": {"refractive_index_at_long_wavelengths": 2.11, "electronic_permittivity": 4.44, "refractive_index_at_589_nm": 2.21, "refractive_index_at_589_nm_by_polarisation": {"perpendicular to the ab plane": 2.08, "along a": 2.26, "along b": 2.28}, "birefringence_at_long_wavelengths": 0.174, "birefringence_at_589_nm": 0.204, "abbe_number": 14, "onset_of_direct_absorption_at_1_per_μm_eV": 3.44, "onset_above_band_gap_eV": 0.46, "onset_of_direct_absorption_at_10_per_μm_eV": 4.1, "direct_absorption_at_589_nm_per_μm": 0, "efficiency_of_an_ideal_solar_cell_0.5_μm_thick_by_direct_absorption_percent": 1.4}, "structure": {"cell": {"a": 7.009, "b": 12.091, "c": 8.838, "beta": 106.9}, "sites": [["Rb", "4g", 0, 0.1819, 0], ["Na", "4h", 0, 0.3334, 0.5], ["P", "4i", 0.0499, 0, 0.6353], ["Se", "4i", 0.2242, 0, 0.2924], ["Se", "8j", 0.2277, 0.1501, 0.7044]], "relaxed_in": "r²SCAN+rVV10", "starting_structure": "a calculated one, made by putting other elements into a structure from the Materials Project or the Crystallography Open Database and relaxing it with the learned potential PET-OMat"}, "ground_state": {"method": "r²SCAN+rVV10", "program": "dft", "energy_above_hull_meV_per_atom": 14, "magnetic_order": "none"}, "notes_on_the_results": {"notes": ["Every transition is moved up by 0.65 eV, which makes the least direct gap 3.22 eV, as in HSE06. The band gap in HSE06 is 2.98 eV, and without phonons nothing is absorbed between the two.", "The transition across r²SCAN+rVV10's least direct gap, at a point near k = (0.33, 1, 0.02), is forbidden or nearly so: its Kane energy 2|p|²/m is under 0.01 eV. The first transition at that point whose mean Kane energy is 1 eV or more lies 1.59 eV higher.", "Some polarisation reaches 1 per μm at 3.40 eV, and at 3.65 eV all of them do, a spread of 0.25 eV. The first polarisation lies along b and the last nearly perpendicular to the ab plane, 90° apart.", "Up to 10 eV, the mean ε₂, smoothed by 0.1 eV, has 5 peaks, of which the lowest in energy and the most prominent are 4.3 at 4.3 eV, 8.4 at 5.0 eV, 6.2 at 7.4 eV and 10 at 8.4 eV.", "Sunlight (AM1.5G) offers 2.0 mA/cm² above the band gap of 2.98 eV, of which a film 500 nm thick on a mirror, with no reflection at its front, absorbs 0.6 by direct transitions. With only the radiative loss of a perfect absorber with that gap, a film's efficiency would be 1.4%."]}, "run_times": {"this_property": ["HSE06 single point with band energies (12 atoms, 30 k-points, bands at 7 k-points): 35 s on 16 vCPUs (Intel Xeon).", "r²SCAN+rVV10 single point with independent-particle optics (12 atoms, 48 k-points, 135 bands, k·p interpolation between the k-points): 68 s on 4 vCPUs (Intel Xeon).", "r²SCAN+rVV10 single point with independent-particle optics (12 atoms, 48 k-points, 1 k-point for the optics, 27 empty bands): 53 s on 4 vCPUs (Intel Xeon).", "Together these used 17 vCPU-minutes."]}}